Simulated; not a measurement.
{"formula": "PbTiO3", "space_group": "P2_1/m", "property": "band gap under pressure", "method": {"name": "r²SCAN, from cells of slightly less and more volume with the shape and atoms relaxed, at 0 K", "program": "dft", "known_error": "In our tests of r²SCAN on nine mostly stiff crystals without moments, the gap's dE/d ln V was on average 1.0 eV from the measured one and its dE/dP 7 meV per GPa, though a soft crystal's error per GPa can be many times that."}, "notes": ["The slopes leave out spin–orbit coupling, which can change them.", "The remaining notes are on the crystal's structure and ground state.", "In a wide-gap oxide of Ti, V, Nb, Ta, Mo or W, the gap in r²SCAN is typically 0 to 15% below the measured edge of absorption, by our tests.", "With spin–orbit coupling a gap in r²SCAN is usually too narrow, so it needn't be nearer the real one than the gap without."], "caution": "The crystal's structure or ground state is in some doubt; see the notes after the results.", "structure": {"cell": {"a": 6.2, "b": 3.839, "c": 6.677, "beta": 106.03}, "sites": [["Pb", "2e", 0.0757, 0.25, 0.2832], ["Ti", "2e", 0.4552, 0.25, 0.8094], ["O", "2e", 0.1678, 0.25, 0.6315], ["O", "2e", 0.5461, 0.25, 0.1196], ["O", "2e", 0.6721, 0.25, 0.687]], "relaxed_in": "r²SCAN", "starting_structure": "a calculated one from the Alexandria database"}, "values": {"gap_slope_with_pressure_meV_per_GPa": -51.2, "gap_slope_with_log_volume_eV": 2.25, "least_direct_gap_slope_with_log_volume_eV": 2.25, "hydrostatic_bulk_modulus_GPa": 43.9}, "measured": ["Measured on PbTiO3 (tetragonal perovskite, P4mm): bulk modulus 85.7 GPa (X-ray diffraction).", "Measured on PbTiO3 (tetragonal perovskite, P4mm): bulk modulus 88 GPa (single crystal, Brillouin light scattering)."], "ground_state": {"method": "r²SCAN", "program": "dft", "energy_above_hull_meV_per_atom": 19, "band_gap_eV": 3.39, "band_gap_with_spin_orbit_eV": 3.19, "magnetic_order": "none"}, "notes_on_the_results": {"notes": ["With 2% less and more volume (steps of 0.02 in ln V), and the shape and atoms relaxed, the pressure changes by +0.90 and −0.85 GPa, which is a bulk modulus of 43.9 GPa. Each 1% of volume changes a by 0.25%, b by 0.10% and c by 0.80%, and the angles too.", "The r²SCAN gap changes by −42 meV when squeezed and by +48 meV when stretched, so dE/d ln V is 2.25 eV and dE/dP is −51.2 meV per GPa.", "The gap stays direct, so the least direct gap has nearly the same slope.", "The remaining notes are on the crystal's structure and ground state.", "The crystal lies 19 meV per atom above another structure of this formula, a measured one (COD 2107521) in space group P4mm."]}, "run_times": {"this_property": ["r²SCAN relaxation in a fixed cell, 9 runs (10 atoms, 240 k-points): from 9 s (5 steps) to 23 s (6 steps) on 16 vCPUs (AMD EPYC), summing to 2.4 min.", "r²SCAN single point with band energies, 3 runs (10 atoms, 60 k-points): from 11 s (bands at 77 k-points) to 12 s (bands at 73 k-points) on 4 vCPUs (AMD EPYC), summing to 35 s.", "Together these used 40 vCPU-minutes."]}}